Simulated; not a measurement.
{"formula": "Sr3Ag2Sn4", "space_group": "C2/m", "property": "Bader charges", "method": {"name": "r²SCAN, with Bader's analysis of the density", "program": "our DFT code", "known_error": "In our tests on over 100 crystals, our DFT code's and VASP's mean charges of an element differed by 0.01 e in the median, and by about 0.3 e at most, in perchlorates, where our DFT code's match a calculation with all the electrons."}, "notes": ["A Bader charge is not an oxidation state: in a salt it's usually smaller, and in an alloy it also counts how the atoms share the space.", "Our own script averages the atoms' charges, and gives any maximum of the density on a bond between two like atoms of a non-metal or metalloid to those atoms.", "Electrons between the atoms, as in an electride, count as an atom's unless the density has a maximum there.", "The values leave out spin–orbit coupling."], "structure": {"cell": {"a": 12.468, "b": 4.741, "c": 9.479, "beta": 102.03}, "sites": [["Sr", "2a", 0, 0, 0], ["Sr", "4i", 0.3354, 0, 0.3359], ["Ag", "4i", 0.3912, 0, 0.716], ["Sn", "4i", 0.0574, 0, 0.3871], ["Sn", "4i", 0.2861, 0, 0.9382]], "relaxed_in": "r²SCAN", "starting_structure": "a calculated one from the Alexandria database"}, "values": {"mean_charges_e": {"Sr": 1.42, "Ag": -0.67, "Sn": -0.73}, "mean_basin_volumes_Å3": {"Sr": 21.5, "Ag": 29.5, "Sn": 37.6}}, "ground_state": {"method": "r²SCAN", "program": "our DFT code", "energy_above_hull_meV_per_atom": 25, "magnetic_order": "none"}, "run_times": {"this_property": ["Our DFT code, r²SCAN single point with Bader charges (9 atoms, 384 k-points): 14 s on 16 vCPUs (AMD EPYC)."]}}